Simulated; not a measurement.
{"formula": "LaNi", "space_group": "Cmcm", "property": "plasma frequency and Fermi velocity", "method": {"name": "r²SCAN", "program": "The DFT code and BoltzTraP2 26.3.1", "known_error": "In our tests on 28 metals, its plasma frequencies missed the measured ones by 13% in the median and were mostly too high, most of all in the magnets Fe and FeSn, at 1.7 and 2.6 times the measured."}, "notes": ["BoltzTraP2 interpolated the bands from 369 irreducible k-points. The sums over the Fermi surface are at 300 K, without spin–orbit coupling. The plasma frequency is Drude's, unscreened. All electrons are taken to have one mean free path λ, which isn't calculated. Correlations that make electrons heavier are left out."], "structure": {"cell": {"a": 3.82, "b": 11.039, "c": 4.315}, "sites": [["La", "4c", 0, 0.1327, 0.25], ["Ni", "4c", 0, 0.4273, 0.25]], "relaxed_in": "r²SCAN", "starting_structure": "a calculated one from the Materials Project"}, "values": {"plasma_frequency_eV": 4.43, "rms_fermi_velocity_1e5_m_per_s": 4.72, "resistivity_times_mean_free_path_1e-16_ohm_m2": 12.3, "lowest_plasma_frequency_eV": 3.25, "highest_plasma_frequency_eV": 5.27, "resistivity_times_mean_free_path_along_best_axis_1e-16_ohm_m2": 9.07, "resistivity_times_mean_free_path_along_worst_axis_1e-16_ohm_m2": 21.0}, "ground_state": {"method": "r²SCAN", "program": "dft", "energy_above_hull_meV_per_atom": 0, "magnetic_order": "none"}, "notes_on_the_results": {"notes": ["The plasma frequency is 5.27 eV along c, 4.54 along a and 3.25 along b, with a root mean square of 4.43.", "The resistivity times λ is 9.07 × 10⁻¹⁶ Ω m² along c, 11.7 along a and 21.0 along b, with a harmonic mean of 12.3."]}, "run_times": {"this_property": ["r²SCAN single point with band energies, 3 runs (4 atoms, 480 k-points): from 9 s (bands at 150 k-points) to 13 s (bands at 369 k-points) on 4 vCPUs (AMD EPYC), summing to 32 s.", "BoltzTraP2, band interpolation and Boltzmann transport, 2 runs (4 atoms, 4 bands): 3 s (150 irreducible k-points) and 3 s (369 irreducible k-points) on 4 vCPUs (AMD EPYC).", "Together these used 2.5 vCPU-minutes."]}}